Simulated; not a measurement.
{"formula": "NiB2O4", "space_group": "I-42d", "property": "band gap", "method": {"name": "HSE06, without phonons or spin–orbit coupling", "program": "dft", "known_error": "In our tests on 44 magnetic insulators of 3d metals, HSE06 missed the measured gap, mostly an edge of absorption, by 0.7 eV on average, and was usually too wide."}, "notes": ["The least direct gap is taken within one spin.", "HSE06's band edges were sought on its k-mesh, at points where the ground state's bands lie at or near their edges, and where its own levels pointed to a narrower gap. So a place that symmetry doesn't fix is usually taken from those bands, and is only rough.", "Excitations within a partly filled d shell can absorb light far below this gap.", "Coordinates of k are in the reciprocal axes of the conventional cell.", "The remaining notes are on the crystal's structure and ground state.", "r²SCAN+U can choose the wrong magnetic order, or give one to a crystal that really has none."], "caution": "The crystal's structure or ground state is in some doubt; see the notes after the results.", "structure": {"cell": {"a": 11.58, "c": 5.653}, "sites": [["Ni", "4a", 0, 0, 0], ["Ni", "8d", 0.418, 0.25, 0.125], ["B", "8d", 0.9994, 0.25, 0.125], ["B", "16e", 0.1486, 0.6851, 0.4468], ["O", "8d", 0.2508, 0.25, 0.125], ["O", "8d", 0.5859, 0.25, 0.125], ["O", "16e", 0.0696, 0.6604, 0.2462], ["O", "16e", 0.0732, 0.1861, 0.2945]], "relaxed_in": "r²SCAN+U (U = 2.4 eV on Ni)", "starting_structure": "a calculated one from the Open Quantum Materials Database"}, "values": {"band_gap_eV": 3.09, "gap_type": "between opposite spins", "valence_top_at": "near k = (1, 0, 0.21)", "conduction_bottom_at": "Γ", "least_direct_gap_eV": 3.32, "least_direct_gap_at": "Γ", "sizes_of_the_largest_moments_within_atomic_spheres_μB": {"Ni": 1.71}}, "ground_state": {"method": "r²SCAN+U", "program": "dft", "energy_above_hull_meV_per_atom": 31, "band_gap_eV": 1.92, "magnetic_order": "ferrimagnetic", "kind_of_order_is_decided_in_this_method": false}, "notes_on_the_results": {"notes": ["The valence top is in the majority spin, and the conduction bottom in the other.", "HSE06's result is from a start with the d or f orbitals filled another way.", "From the usual start a spin shrank or turned over, and the run ended 16 meV per atom higher, with no atom moved.", "The remaining notes are on the crystal's structure and ground state.", "The crystal lies 31 meV per atom above another structure of this formula, a measured one (COD 1510786) in space group C2/c.", "The magnetic order is undecided, since the lowest states are too close to rank with confidence.", "The gap depends on the order: in r²SCAN+U and on the same k-points, another state, with opposed spins and no net moment, has a gap that is 0.23 eV wider."]}, "run_times": {"this_property": ["HSE06 single point with band energies, 2 runs (42 atoms, 24 k-points, bands at 2 k-points, spin-polarised): 2.9 min each on 16 vCPUs (AMD EPYC).", "PBEsol+U single point, 4 runs (42 atoms, 3×3×3 k-mesh, spin-polarised): 33 s to 2.0 min each on 4 vCPUs (AMD EPYC), summing to 5.3 min.", "PBEsol+U search for the lowest filling of the orbitals (42 atoms, 3×3×3 k-mesh, spin-polarised, light settings): 11 min on 16 vCPUs (AMD EPYC).", "Together these used 4.8 vCPU-hours."]}}